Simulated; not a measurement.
{"formula": "Na6MnS4", "space_group": "P6_3mc", "property": "lattice thermal conductivity", "of": {"temperature_K": 300}, "method": {"name": "the phonons' Boltzmann equation with three-phonon, four-phonon and isotope scattering but none by spins, and wave-like tunnelling between branches, on forces from r²SCAN", "program": "The DFT code, phono3py 4.13 and FourPhonon 1.3, with our own scripts for the force constants", "known_error": "In our test of r²SCAN near 300 K on 44 crystals that are bonded in three dimensions, it lay typically 13% above single crystals' measured values and 50% above polycrystals', and one in ten was off by a factor of 2. None of those was a metal or a magnet, or held hydrogen."}, "notes": ["The conductivity is a mean over directions, for the perfect lattice as it is at 0 K, whether or not that survives to this temperature.", "The force constants were fitted to the forces in 32 randomly displaced supercells, with Born charges found by perturbation theory with PBEsol+U, on the crystal as relaxed in that, with a U of 3.9 eV on Mn.", "The strongest bonds set the cubic forces' share, which says little of a loosely held atom.", "The carriers' medians are weighted by the heat that each mode carries, and that of the free path needn't be the product of the other two. These medians follow whichever modes still carry the heat, so more scattering can raise them.", "Branches are counted from the lowest at each wavevector.", "The phonons' mesh has 343 wavevectors, and a listed mode's share of the heat is that of all its equivalent wavevectors together. The modes nearest Γ also stand for the longer waves that the mesh misses, so their shares, and those of the lowest frequencies, depend on the mesh.", "Tunnelling between branches is in the conductivity, and is left out of the shares of the heat and of the medians.", "An element's sites are numbered in the order in which the structure lists them.", "The heat capacity and the diffusivity too are the vibrations' alone.", "Wavevectors q are in the reciprocal axes of the conventional cell.", "The remaining notes are on the crystal's structure and ground state.", "r²SCAN can choose the wrong magnetic order, or give one to a crystal that really has none."], "caution": "The crystal's structure or ground state is in some doubt; see the notes after the results.", "structure": {"cell": {"a": 8.956, "c": 6.919}, "sites": [["Na", "6c", 0.1464, 0.8536, 0], ["Na", "6c", 0.4679, 0.5321, 0.3312], ["Mn", "2b", "1/3", "2/3", 0.7137], ["S", "2b", "1/3", "2/3", 0.0617], ["S", "6c", 0.1862, 0.8138, 0.6049]], "relaxed_in": "r²SCAN", "starting_structure": "a measured one from the Crystallography Open Database"}, "values": {"conductivity_W_per_m_K": 1.5, "conductivity_by_axis_W_per_m_K": {"a": 1.4, "b": 1.4, "c": 1.6}, "isotopically_pure_conductivity_W_per_m_K": 1.5, "conductivity_in_100_nm_grains_W_per_m_K": 1.2, "conductivity_by_axis_within_one_100_nm_grain_W_per_m_K": {"a": 1.2, "b": 1.2, "c": 1.3}, "frequency_below_which_heat_is_carried_in_100_nm_grains_cm-1": {"50%": 46, "90%": 153}, "percent_of_heat_by_the_lowest_three_branches_in_100_nm_grains": 68, "lattice_thermal_diffusivity_mm2_per_s": 0.82, "isochoric_heat_capacity_MJ_per_m3_K": 1.78, "heat_carriers": {"median_free_path_nm": 16, "median_speed_km_per_s": 2.4, "median_lifetime_ps": 6.4, "percent_of_heat_capacity_that_carries_half_the_heat": 0.65}, "frequency_below_which_heat_is_carried_cm-1": {"50%": 43, "90%": 140}, "percent_of_heat_by_frequency_cm-1": {"0 to 20": 11, "20 to 40": 34, "40 to 60": 25, "60 to 80": 11, "80 to 100": 6, "100 to 120": 2, "120 to 140": 2, "140 to 160": 3, "160 to 180": 2, "180 to 200": 2, "over 200": 3}, "percent_of_heat_by_branch": {"1": 20, "2": 27, "3": 27, "4": 3, "5": 3, "6": 2, "7 to 66": 18}, "modes_that_carry_the_most_heat": [{"branch": 3, "at": "q = (1/7, 0, 1/7)", "equivalent_wavevectors": 12, "frequency_cm-1": 43, "speed_km_per_s": 4.3, "lifetime_ps": 8.6, "percent_of_heat": 7.3}, {"branch": 3, "at": "q = (1/7, 0, 0)", "equivalent_wavevectors": 6, "frequency_cm-1": 31, "speed_km_per_s": 4.9, "lifetime_ps": 13, "percent_of_heat": 7.0}, {"branch": 2, "at": "q = (1/7, 0, 1/7)", "equivalent_wavevectors": 12, "frequency_cm-1": 26, "speed_km_per_s": 2.7, "lifetime_ps": 17, "percent_of_heat": 5.7}, {"branch": 2, "at": "q = (1/7, 0, 0)", "equivalent_wavevectors": 6, "frequency_cm-1": 16, "speed_km_per_s": 2.5, "lifetime_ps": 31, "percent_of_heat": 4.6}, {"branch": 1, "at": "q = (1/7, 0, 1/7)", "equivalent_wavevectors": 12, "frequency_cm-1": 23, "speed_km_per_s": 2.4, "lifetime_ps": 14, "percent_of_heat": 3.6}, {"branch": 3, "at": "q = (0, 0, 1/7)", "equivalent_wavevectors": 2, "frequency_cm-1": 34, "speed_km_per_s": 4.8, "lifetime_ps": 16, "percent_of_heat": 3.6}, {"branch": 1, "at": "q = (1/7, 0, 0)", "equivalent_wavevectors": 6, "frequency_cm-1": 15, "speed_km_per_s": 2.4, "lifetime_ps": 23, "percent_of_heat": 3.0}, {"branch": 2, "at": "q = (1/7, 1/7, 1/7)", "equivalent_wavevectors": 12, "frequency_cm-1": 33, "speed_km_per_s": 2.4, "lifetime_ps": 10, "percent_of_heat": 2.1}], "heat_capacity_weighted_anharmonic_linewidth_percent_of_frequency": 3.7, "cubic_forces_at_classical_thermal_displacements_percent_of_harmonic": 25, "four_phonon_percent_of_heat_carrying_phonons_scattering": 13, "tunnelling_percent_of_conductivity": 27}, "ground_state": {"method": "r²SCAN", "program": "dft", "energy_above_hull_meV_per_atom": 0, "magnetic_order": "antiferromagnetic"}, "notes_on_the_results": {"notes": ["The forces are those of the antiferromagnetic state that was calculated, at 0 K. Its spins then have less symmetry than the crystal, so the fit averages the force constants over their domains, and misses the harmonic forces by 0.2%. Heat that the spins carry is left out, and so is their scattering of phonons. That scattering would lower the lattice's part, above all where the spins are disordered. In our test at 300 K, MnF₂, MnO and MnTe, and NiO and Fe₂O₃ with a U, came out at 0.7 to 1.4 times their measured conductivities, but Cr₂O₃ at 3.4 times.", "The conductivity would be 12% higher without four-phonon scattering, and unchanged in the relaxation-time approximation.", "Our own correction for the longest sound waves, which phono3py's mesh samples poorly, gives 12% of the conductivity.", "The grains' walls are taken to scatter every phonon. The conductivity in grains includes 0.39 W/(m K) of tunnelling, which was calculated again with the walls' scattering added to the modes' widths. The values by axis within one grain include tunnelling.", "Tunnelling isn't calculated again for the mean values without four-phonon scattering and with one isotope of each element, but is held at 0.39 W/(m K).", "By the fitted force constants, the lowest optical mode at Γ is 78 cm⁻¹, with 52% of its kinetic energy on Na (28% on Na2 and 24% on Na1) and 47% on S (33% on S1 and 14% on S2); and the lowest mode of the waves that double the cell, at M, is 43 cm⁻¹, moving the atoms mostly perpendicular to c, with 39% of its kinetic energy on Na (24% on Na2 and 16% on Na1), 38% on S (29% on S2) and 23% on Mn. A mode can be low because its atoms are heavy, so these shares needn't show which atom is held most loosely.", "A separate calculation of its harmonic spectrum, by frozen waves, found no imaginary mode at its own wavevectors.", "The remaining notes are on the crystal's structure and ground state.", "Learned potentials relaxed some other structures of this formula and put them higher, and DFT didn't calculate them, so one may still be lower.", "Without a U, the gap in r²SCAN of a compound with moments on an open d shell can be several times too narrow."]}, "run_times": {"this_property": ["Drawing of randomly displaced supercells: 3 s on 4 vCPUs (Intel Xeon).", "r²SCAN single point, 36 runs (spin-polarised): from 39 s (220 atoms, 1 k-point) to 5.7 min (220 atoms, 2×2×2 k-mesh) on 16 vCPUs, summing to 57 min.", "PBEsol+U single point, 2 runs (44 atoms, spin-polarised): 24 s (16 k-points) and 59 s (45 k-points) on 16 vCPUs (AMD EPYC).", "PBEsol+U relaxation (44 atoms, 16 k-points, spin-polarised, 4 steps): 36 s on 16 vCPUs (AMD EPYC).", "PBEsol+U single point with band energies, 2 runs (44 atoms, 45 k-points, spin-polarised): 83 s (bands at 11 k-points) and 2.7 min (bands at 50 k-points) on 16 vCPUs (AMD EPYC).", "PBEsol+U DFPT permittivity and Born charges with their ground state (44 atoms, 3×3×3 k-mesh, further k-points of its own for the field's response, spin-polarised): 5.8 min on 16 vCPUs (AMD EPYC).", "phono3py and FourPhonon, phonon Boltzmann transport with three-phonon scattering and randomly sampled four-phonon processes, after a fit of force constants to given forces (22 atoms, 343 three-phonon q-points): 3.1 min on 16 vCPUs (Intel Xeon).", "Together these used 19 vCPU-hours."]}}